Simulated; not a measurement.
{"material": "amorphous Hf₆₅Ta₂₅Zr₁₀ oxide", "nominal_atomic_percent": {"Hf": 20.8, "O": 68.0, "Ta": 8.0, "Zr": 3.2}, "how_its_cells_were_made": "The learned potential PET-MAD-S 1.6 cooled 6 melts of about 100 atoms (starting temperature 4300 to 4500 K) at 95 to 99 K/ps, with its pressure corrected to DFT's, to 45% of their starting temperature, and then to 300 K in a few ps. VASP, in r²SCAN+rVV10 without spin, then relaxed each glass's atoms and volume at 0 K. Springs kept the hot anions from pairing. So fast a quench leaves more disorder than a real glass has, and the composition may really crystallise or unmix.", "cell": "Number 2 of 6. One cell's values scatter about the glass's.", "atoms_in_the_cell": {"Hf": 21, "O": 68, "Ta": 8, "Zr": 3}, "structure": {"method": "A learned potential's quench, last relaxed in r²SCAN+rVV10 by our DFT code.", "cubic_cell_side_angstrom": 10.639, "positions_angstrom": {"Hf": [[3.42, 10.38, 6.88], [3.13, 8.52, 1.17], [5.85, 5.37, 3.82], [0.29, 10.53, 7.53], [0.05, 5.31, 8.61], [5.93, 1.78, 8.97], [6.04, 2.17, 2.12], [9.91, 5.68, 4.58], [0.93, 2.85, 6.27], [4.99, 7.46, 6.35], [2.63, 5.54, 5.47], [5.2, 9.32, 9.7], [0.63, 2.96, 0.64], [8.46, 4.41, 2.01], [0.78, 6.26, 1.05], [5.93, 8.64, 2.96], [9.53, 1.78, 3.71], [3.52, 4.66, 1.83], [2.67, 1.16, 3.66], [6.23, 0.4, 5.13], [5.98, 6.14, 0.19]], "O": [[4.64, 0.4, 8.35], [1.85, 5.71, 9.82], [6.63, 4.81, 9.28], [5.11, 1.75, 0.22], [7.35, 9.34, 4.79], [5.65, 3.23, 4.35], [5.5, 6.65, 2.14], [10.35, 4.75, 10.57], [9.93, 2.93, 2.08], [2.7, 6.54, 1.6], [2.28, 10.06, 4.93], [1.91, 9.35, 7.91], [1.52, 1.57, 1.78], [3.02, 7.54, 5.73], [2.96, 3.5, 5.85], [3.87, 2.4, 2.44], [1.43, 3.78, 8.16], [3.65, 5.18, 3.72], [5.05, 9.52, 5.83], [10.28, 1.75, 10.03], [8.15, 8.78, 7.54], [5.91, 7.27, 4.56], [1.05, 8.48, 2.45], [5.81, 4.21, 1.98], [0.88, 6.99, 7.88], [7.76, 2.59, 3.02], [3.07, 10.41, 2.28], [7.57, 2.09, 0.58], [8.16, 1.16, 5.18], [2.55, 2.83, 10.28], [1.24, 6.59, 4.3], [3.7, 8.24, 3.27], [9.86, 7.69, 0.67], [3.34, 5.89, 7.81], [7.77, 5.71, 0.77], [5.88, 0.32, 3.18], [1.93, 1.14, 7.09], [9.22, 4.24, 7.69], [1.62, 4.37, 1.73], [10.09, 5.57, 2.54], [5.17, 9.17, 1.15], [7.71, 8.34, 2.3], [7.88, 5.24, 3.77], [6.19, 1.81, 6.73], [6.44, 6.86, 7.47], [8.82, 6.54, 6.1], [6.85, 10.57, 9.58], [1.6, 8.08, 10.43], [10.3, 9.48, 6.0], [6.72, 7.88, 9.98], [4.53, 3.26, 8.14], [4.11, 7.5, 10.18], [10.11, 1.68, 7.04], [8.8, 9.99, 0.67], [3.3, 10.05, 10.32], [0.74, 4.9, 5.95], [7.92, 1.94, 8.58], [4.26, 4.86, 10.52], [4.16, 1.31, 5.34], [4.17, 8.53, 7.98], [4.81, 5.29, 5.82], [6.88, 4.17, 6.58], [9.57, 7.81, 4.01], [9.68, 10.1, 9.0], [9.6, 3.44, 5.08], [9.75, 10.53, 3.05], [0.96, 1.89, 4.43], [8.98, 6.53, 8.87]], "Ta": [[2.44, 7.59, 8.8], [3.13, 4.32, 9.02], [8.63, 0.9, 10.2], [8.7, 8.47, 5.81], [4.91, 3.25, 6.04], [7.6, 5.46, 7.87], [2.08, 8.35, 4.1], [9.52, 8.82, 2.29]], "Zr": [[8.29, 2.6, 6.64], [3.21, 1.13, 0.68], [8.64, 8.41, 9.66]]}}, "density": {"method": "The volume that VASP's r²SCAN+rVV10 gave after the learned potential's quench.", "known_error": "It was 4% from the measured density (root mean square) in 45 oxide glasses and dense films.", "g_per_cm3": 9.04}, "thermal_conductivity": {"method": "Calculated by the harmonic theory of Allen and Feldman, in r²SCAN+rVV10 without spin, by our plane-wave PAW DFT code. That relaxed the cell's atoms again at its volume, to 0.003 eV/Å, and found its force constants by perturbation theory, at 500 eV and Γ. They were interpolated to 4×4×4 wavevectors, with the long-ranged forces of the Born charges. A mode's diffusivity sums its couplings to the others by the heat flux, and we gave that sum's delta function a Gaussian's standard deviation of 1.1 meV, which is four spacings of the lower half of the modes. The modes have Bose–Einstein statistics, and the structure is frozen at every temperature. Anharmonicity, the long free paths of sound waves, any electrons' heat and a film's interfaces are left out.", "known_error": "It usually reads low, and it failed its check on films. For about 55 bulk oxide glasses at room temperature, it gave a median 0.8 of the measured value, and 0.65 to 1.1 for eight in ten. About a quarter of those were measured as diffusivities, which we multiplied by our own heat capacities. For 19 oxide and nitride films the median was 0.8 too, but that range was 0.5 to 1.6, and it predicted the changes between one laboratory's films no better than assuming none. In–Zn and In–Ga–Zn oxides read 0.45 to 0.75, and no oxide of Hf or Zr could be checked. Other temperatures are nearly unchecked, and the cold values can be much lower still, as Si₃N₄'s was at 100 K.", "at_300_k_w_per_m_k": 0.859, "along_x_y_and_z_at_300_k_w_per_m_k": [0.87, 0.857, 0.851], "by_temperature_w_per_m_k": {"100 K": 0.407, "150 K": 0.57, "200 K": 0.697, "250 K": 0.791, "300 K": 0.859, "400 K": 0.946, "500 K": 0.995, "600 K": 1.02}}, "dielectric_response": {"method": "Perturbation theory in r²SCAN+rVV10 by our DFT code, on a shifted 2×2×2 mesh, with the ions' part from the harmonic modes at Γ. One soft mode can dominate that part in a cell.", "known_error": "These weren't themselves checked against measurements. In 356 oxide cells both constants were a median 2% above those of a method in VASP, whose static constant erred by about 25% against measured oxides. That one was 1.6 to 1.8 times too high for five of nine films with much La or Zr, and only 0.4 to 0.6 of the four highest measured constants, those of Nb₂O₅, SrTa₂O₆, LaLuO₃ and a bismuth borate.", "electronic_dielectric_constant": 4.63, "static_dielectric_constant": 23.7, "mean_born_charges_e": {"Hf": 5.19, "O": -2.55, "Ta": 6.07, "Zr": 5.24}}, "run_times": ["r²SCAN+rVV10 relaxation, perturbation theory with a field and Allen–Feldman sums in our DFT code (100 atoms): 704 s on 16 vCPUs (AMD EPYC)."]}